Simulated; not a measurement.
{"formula": "HfAu8", "space_group": "I4/mmm", "property": "plasma frequency and Fermi velocity", "method": {"name": "r²SCAN", "program": "The DFT code and BoltzTraP2 26.3.1", "known_error": "In our tests on 28 metals, its plasma frequencies missed the measured ones by 13% in the median and were mostly too high, most of all in the magnets Fe and FeSn, at 1.7 and 2.6 times the measured."}, "notes": ["BoltzTraP2 interpolated the bands from 2112 irreducible k-points. The sums over the Fermi surface are at 300 K, without spin–orbit coupling. The plasma frequency is Drude's, unscreened. All electrons are taken to have one mean free path λ, which isn't calculated. Correlations that make electrons heavier are left out."], "structure": {"cell": {"a": 8.909, "c": 4.059}, "sites": [["Hf", "2a", 0, 0, 0], ["Au", "8h", 0.3372, 0.3372, 0], ["Au", "8i", 0.3298, 0, 0]], "relaxed_in": "r²SCAN", "starting_structure": "a calculated one from the Alexandria database"}, "values": {"plasma_frequency_eV": 4.77, "rms_fermi_velocity_1e5_m_per_s": 6.12, "resistivity_times_mean_free_path_1e-16_ohm_m2": 14.2, "lowest_plasma_frequency_eV": 4.61, "highest_plasma_frequency_eV": 5.05, "resistivity_times_mean_free_path_along_best_axis_1e-16_ohm_m2": 12.6, "resistivity_times_mean_free_path_along_worst_axis_1e-16_ohm_m2": 15.2}, "ground_state": {"method": "r²SCAN", "program": "dft", "energy_above_hull_meV_per_atom": 64, "magnetic_order": "none"}, "notes_on_the_results": {"notes": ["The plasma frequency is 4.61 eV in the ab plane and 5.05 along c, with a root mean square of 4.77. On their own k-mesh, these sums have 0.42 states per eV and atom at the Fermi level.", "The resistivity times λ is 15.2 × 10⁻¹⁶ Ω m² in the ab plane and 12.6 along c, with a harmonic mean of 14.2."]}, "run_times": {"this_property": ["r²SCAN single point with band energies (9 atoms, 320 k-points, bands at 78 k-points): 18 s on 4 vCPUs (AMD EPYC).", "r²SCAN single point with band energies, 10 runs (9 atoms, 320 k-points): from 9 s (bands at 134 k-points) to 36 s (bands at 828 k-points) on 16 vCPUs, summing to 3.1 min.", "BoltzTraP2, band interpolation and Boltzmann transport, 5 runs (9 atoms, 5 bands): from 11 s (78 irreducible k-points) to 62 s (2,112 irreducible k-points) on 4 vCPUs (AMD EPYC), summing to 2.0 min.", "Together these used 58 vCPU-minutes."]}}